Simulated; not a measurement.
{"property": "capture of carriers at a defect's level", "host": "β-Si₃N₄", "formula": "Si3N4", "space_group": "P6_3/m", "defect": "Ga on a site of Si", "symbol": "Ga_Si", "level": "(0/-1)", "series": ["Capture at the levels of Ga_Si in β-Si₃N₄", "Capture at the (0/-1) level of Ga_Si in β-Si₃N₄, alone and with a neighbouring defect", "Capture at the (0/-1) level of defects on a site of Si in β-Si₃N₄", "Capture at the (0/-1) level of Ga on a cation's site, in several hosts"], "method": "Every value is calculated by DFT, and not measured, in our plane-wave PAW DFT code. Each is under its method's name: the screened hybrid HSE06; DD-r²SCAN, which is r²SCAN with a share of 1/ε∞ = 0.248 of unscreened exact exchange; the middle-range hybrid HISS; or plain r²SCAN, whose gap is too narrow. The cell has 168 sites, on r²SCAN's lattice, with one mean-value k-point and smooth cutoffs centred on 480 eV (HSE06 and HISS) and 510 eV (DD-r²SCAN and r²SCAN). Each charge's start came from a search of many sites, shapes and spins in r²SCAN and HSE06. HSE06 relaxed those starts. To find two states that a downhill path joins, one charge's structure is then given the other charge and relaxed. Each method relaxed both states at those spins, and followed each along the line through the minima, with closed shells kept unpolarised. Lower electronic states were searched for at both minima's structures, and not at the other points. The points take a looser SCF tolerance than the default, which moved a test's energy by under 0.2 meV. Where the carrier leaves its orbital on the defect, the difference of the two curves is extended as a straight line. Levels have Kumagai and Oba's correction (Phys. Rev. B 89, 195205), and count from that method's own band edges. The ions beyond the cell are added, as a second vibration that a point charge displaces, to the relaxation energies, Huang–Rhys factors, light, barriers and cross-sections. Cross-sections follow Alkauskas, Yan and Van de Walle (Phys. Rev. B 90, 075202), on each method's anharmonic curves. All take HSE06's electron–phonon coupling with the bands within 26 meV of the edge, uncorrected for the cell's charge, and a point charge's Sommerfeld factor at HSE06's harmonic mean mass. That analysis is by our own code. There is no spin–orbit coupling, dispersion term, vibrational entropy or narrowing of the gap by vibrations.", "lab_check": {"result": "This kind missed most of the marks that were set before it was compared with measurements. Only its levels passed. The figures are HSE06's, mostly for Si, Ge and GaN, and no gate oxide or silicon nitride was checked.", "levels": "Passed in HSE06 and DD-r²SCAN, and missed in the other two. 55 of 57 were found, and missed by 0.13 eV on average (10% of the gap), and by up to 0.67. DD-r²SCAN's missed by 0.13, HISS's by 0.18 and r²SCAN's by 0.28. Differences within a host missed by 0.14 eV, which is 90% of their mean size, though those over 0.2 eV had the right sign in 93% of pairs. The only three in oxides (Ga₂O₃ and ZnO) were all about 0.4 eV too shallow (34 to 71% of their depth). HSE06's gaps of GaN and AlN are 8% too narrow, and the other hybrids' 5 to 16% too wide. Oxides' gaps may be further off.", "relaxation_energies": "Missed. 20 were too large by 0.17 eV on average (53% of the measured mean), as an offset and not a factor, and the other hybrids' were larger still. In GaN about 0.07 eV of that comes from how the measured ones are defined. Changes within a host were good to 28%, and those over 0.1 eV had the right sign in 96% of pairs. Ten phonon energies were 37% too low, largely as they leave out the ions beyond the cell.", "light": "Missed. All 16 energies were too low, by 0.45 eV on average (17%; DD-r²SCAN's missed by 12% and HISS's by 11%) and by up to 1.3 in ZnO, though changes over 0.2 eV within a host all had the right sign. Ten widths in GaN were within 11% on average, but their order was unreliable.", "cross_sections": "Missed badly. 30 of 44 got a value. The 16 that release under three times their relaxation energy were off by a median factor of 10, and by up to 10⁵. The other 14 were off by a median factor of about 6,000, and by up to 10¹⁰ or more, nearly all too low, as were all 7 at attractive centres.", "barriers": "Missed. The cross-sections' own had a value for only 11, which missed by 0.02 eV on average, or as much as their size. Of the 16 classical barriers on the curves, 8 were under 0.1 eV, and the rest were 0.12 to 2.3 eV. So a high barrier or a small cross-section here doesn't show that the real capture is slow."}, "known_error": "A random sample, of 69 levels of 25 defects, was repeated in HSE06 in a cell about twice as large, at one k-point. In gaps over 2 eV the levels moved by 0.3% of the gap on average, the relaxation energies by 1.5% of their mean and the barriers by 5% of theirs. In narrower gaps those were 1.3%, 7% and 27%, the last mostly in a few cases. Cross-sections typically moved under twofold, but at worst by over 10⁵ (in Ge). By the later, fuller set of those repeats, about one in nine distances between the minima, and one in seven Huang–Rhys factors, moved by 10% or more. Searching 26 crossings in all coordinates changed their barriers by about 20% of their mean, and lowered 5 by over 0.1 eV. In a small cell, VASP's HSE06 repeated 172 sums of the two relaxation energies to 0.3% of their mean in the wider gaps, and to 0.5% in the narrower. In one more it ended in another electronic state, and was 55% higher. A barrier that rests on an extended curve is rough. Searching 47 defects again, with three times the random moves, found a state that was over 0.1 eV lower at 5 of their 154 stable charges (3%), all in oxides.", "definitions": "Q is the mass-weighted distance along the straight line from the higher charge's minimum (x = 0) to the lower's (x = 1). A charge's relaxation energy is its energy at the other's structure above its own minimum. Its phonon energy is from the cell's curvature along Q about that minimum, and its Huang–Rhys factor counts the phonons in its relaxation. A barrier on the curves is the least classical energy at which the two states meet, with the carrier at its band's edge. Tunnelling or a crossing off the line can make a real activation energy far lower, and a repulsive centre's field adds to it. Marcus's is (released − λ)²/4λ, for the mean relaxation energy λ, where the two are within twofold. A capture is inverted if it releases more than the final charge's relaxation energy. Light's energies are vertical ones, between the level and that band's edge. They're given where they lie in the gap and both charges keep the carrier on the defect, and don't show that it glows. A width is at half height, for a Gaussian. It takes one vibration along the line for all those in the cell, and so is narrower than they would give wherever soft and stiff ones both take part. A cross-section is for direct capture by many phonons alone, into one final structure, and is the coefficient over √(3kT/m), with the density-of-states mass. It leaves out capture through excited or hydrogen-like states, other vibrations, Auger capture and light, so a real one can be far larger. The carrier is taken to be in its band, though many oxides trap holes by themselves. A host's atom between the sites, with an empty site beside it, has sometimes just swung aside by about 1 Å, with its bonds whole. A small v is a vacancy.", "band_gap_eV": {"HSE06": 5.77, "DD-r²SCAN": 6.95, "HISS": 6.62, "r²SCAN": 4.99}, "level_above_valence_band_eV": {"HSE06": 0.64, "DD-r²SCAN": 1.2, "HISS": 1.07, "r²SCAN": 0.21}, "distance_between_the_minima_u½Å": {"HSE06": 1.23, "DD-r²SCAN": 1.31, "HISS": 1.34, "r²SCAN": 0.87}, "longest_move_of_an_atom_Å": {"HSE06": 0.1, "DD-r²SCAN": 0.1, "HISS": 0.1, "r²SCAN": 0.07}, "part_of_each_relaxation_energy_from_ions_beyond_the_cell_eV": 0.21, "states": [{"charge": 0, "net_spin_μB": 1, "structure_in_HSE06": "One Ga lies on a 4-fold site of Si, with 4 N at 1.85 to 1.95 Å.", "relaxation_is_a_rough_one_from_an_extended_curve_in": "HSE06, DD-r²SCAN and r²SCAN", "relaxation_energy_eV": {"HSE06": 0.66, "DD-r²SCAN": 0.84, "HISS": 0.9, "r²SCAN": 0.43}, "phonon_energy_meV": {"HSE06": 52, "DD-r²SCAN": 55, "HISS": 56, "r²SCAN": 39}, "Huang_Rhys_factor": {"HSE06": 10.0, "DD-r²SCAN": 13.0, "HISS": 14.0, "r²SCAN": 7.4}}, {"charge": -1, "net_spin_μB": 0, "structure_in_HSE06": "One Ga lies on a 4-fold site of Si, with 4 N at 1.87 to 1.88 Å.", "relaxation_energy_eV": {"HSE06": 0.87, "DD-r²SCAN": 0.99, "HISS": 1.04, "r²SCAN": 0.56}, "phonon_energy_meV": {"HSE06": 63, "DD-r²SCAN": 64, "HISS": 65, "r²SCAN": 63}, "Huang_Rhys_factor": {"HSE06": 12.0, "DD-r²SCAN": 14.0, "HISS": 14.0, "r²SCAN": 7.1}}], "electron_capture": {"reaction": "Ga_Si(0) + e⁻ → Ga_Si(-1)", "centre": "neutral", "energy_released_eV": {"HSE06": 5.13, "DD-r²SCAN": 5.75, "HISS": 5.55, "r²SCAN": 4.78}, "barrier_on_the_curves_eV": {"HSE06": "over 2.5", "DD-r²SCAN": "over 2.5", "HISS": "over 2.5", "r²SCAN": "over 2.5"}, "Marcus's_barrier_eV": {"HSE06": "over 2.5", "DD-r²SCAN": "over 2.5", "HISS": "over 2.5", "r²SCAN": "over 2.5"}, "emitted_light_eV": {"HSE06": 4.26, "DD-r²SCAN": 4.76, "HISS": 4.51, "r²SCAN": 4.22}, "its_width_at_0_K_eV": {"HSE06": 0.62, "DD-r²SCAN": 0.65, "HISS": 0.66, "r²SCAN": 0.58}, "absorbed_light_that_frees_the_carrier_eV": {"HISS": 6.45}, "doubts_on_the_cross_section": "In HSE06 the capture releases over three times its relaxation energy, where one vibration gives far too little, and other routes usually take over. The coupling along the line is very weak, as it is where symmetry forbids it, so other vibrations, or a band just past the edge, may carry the capture.", "direct_multiphonon_cross_section_at_300_K_cm²": {"HSE06": "under 1e-24", "DD-r²SCAN": "under 1e-24", "HISS": "under 1e-24", "r²SCAN": "under 1e-24"}, "in_HSE06": {"coupling_eV_per_u½Å": 0.0005, "coupling_taken_at": "Ga_Si(0)", "Sommerfeld_factor_at_300_K": 1.0}}, "hole_capture": {"reaction": "Ga_Si(-1) + h⁺ → Ga_Si(0)", "centre": "attractive", "energy_released_eV": {"HSE06": 0.64, "DD-r²SCAN": 1.2, "HISS": 1.07, "r²SCAN": 0.21}, "barrier_rests_on_an_extended_curve_in": "HSE06, DD-r²SCAN, HISS and r²SCAN", "barrier_on_the_curves_eV": {"HSE06": 0.0, "DD-r²SCAN": 0.05, "HISS": 0.01, "r²SCAN": 0.03}, "Marcus's_barrier_eV": {"HSE06": 0.01, "DD-r²SCAN": 0.02, "HISS": 0.0, "r²SCAN": 0.04}, "emitted_light_eV": {"HISS": 0.17}, "absorbed_light_that_frees_the_carrier_eV": {"HSE06": 1.51, "DD-r²SCAN": 2.19, "HISS": 2.11, "r²SCAN": 0.77}, "doubts_on_the_cross_section": "A value over 4.2e-14 cm² passes what s-wave scattering allows at 300 K, so it only shows that the capture is very fast.", "direct_multiphonon_cross_section_at_300_K_cm²": {"HSE06": 2.3e-13, "DD-r²SCAN": 1.1e-13, "HISS": 2.1e-13, "r²SCAN": 5.7e-14}, "its_range_among_the_hybrids_in_decades": 0.3, "in_HSE06": {"coupling_eV_per_u½Å": 0.054, "coupling_taken_at": "Ga_Si(0)", "Sommerfeld_factor_at_300_K": 21.0, "coefficient_at_300_K_cm³_per_s": 2.7e-06, "cross_section_cm²": {"150 K": 4.8e-13, "450 K": 1.5e-13}, "its_activation_energy_near_300_K_eV": -0.03}}, "agreement_between_methods": {"the_level_lies": {"in the gap's lower half": "HSE06, DD-r²SCAN, HISS and r²SCAN"}, "the_lower_barrier_on_the_curves_is": {"the hole's": "HSE06, DD-r²SCAN, HISS and r²SCAN"}, "the_electron's_capture_is": {"inverted": "HSE06, DD-r²SCAN, HISS and r²SCAN"}, "the_hole's_capture_is": {"not inverted": "HSE06 and r²SCAN", "inverted": "DD-r²SCAN and HISS"}, "range_of_λ_among_the_hybrids_as_percent_of_its_mean": 23}, "atoms_in_HSE06": {"orbital_that_takes_the_carrier": "By Löwdin's projections at x = 0.5 and one k-point, which can make like atoms differ, it has 54% on N4 (mostly p), 10% on N6 (mostly p) and 10% on N7 (mostly p), and 7% on the half of the atoms that is furthest from the defect.", "bonds_and_near_distances_that_change_most_Å_from_0_to_-1": ["Si2–N4 1.769 → 1.679", "Si1–N4 1.767 → 1.678", "N4–Ga1 1.950 → 1.873", "Si1–N5 1.721 → 1.749", "Si2–N9 1.720 → 1.745", "Si2–N8 1.720 → 1.745"], "columns": "atom | place at x = 0, in Å from the defect's middle | move to x = 1, in Å | moments at x = 0 and 1, in μB | Bader charges likewise", "nearest_atoms": ["Ga1 | 0.00 0.00 0.00 | -0.08 -0.04 0.00 | 0.01 0.00 | 1.79 1.79", "N1 | 0.82 -0.52 -1.58 | -0.01 0.01 0.00 | 0.01 0.00 | -2.21 -2.23", "N2 | 0.82 -0.52 1.58 | -0.01 0.01 0.00 | 0.01 0.00 | -2.21 -2.23", "N3 | -0.31 1.83 0.00 | 0.02 -0.01 0.00 | 0.00 0.00 | -2.23 -2.24", "N4 | -1.81 -0.74 0.00 | -0.01 -0.01 0.00 | 0.60 0.00 | -1.71 -2.23", "N5 | -0.31 -3.11 0.00 | -0.01 0.01 0.00 | 0.00 0.00 | -2.39 -2.39", "Si1 | -1.92 -2.50 0.00 | -0.01 0.08 0.00 | 0.03 0.00 | 3.19 3.19", "Si2 | -3.17 0.39 0.00 | 0.07 -0.05 0.00 | 0.03 0.00 | 3.19 3.19", "N6 | -1.68 -0.69 2.82 | 0.00 0.00 0.10 | 0.09 0.00 | -2.32 -2.39", "N7 | -1.68 -0.69 -2.82 | 0.00 0.00 -0.10 | 0.09 0.00 | -2.32 -2.39", "N8 | -3.12 1.31 -1.45 | 0.01 -0.01 0.00 | 0.01 0.00 | -2.39 -2.39", "N9 | -3.12 1.32 1.45 | 0.01 -0.01 0.00 | 0.01 0.00 | -2.39 -2.39"]}, "curves_in_HSE06": {"columns": "x | Q in u½Å | the cell's energy in eV above its own minimum, of Ga_Si(0) | of Ga_Si(-1). Brackets mark a point that the curve leaves out, as one charge's electrons are changing their state there or before it, and a dash one that wasn't obtained.", "points": ["-2.30 | -2.84 | 2.588 | 6.285", "-1.67 | -2.06 | 1.392 | 4.280", "-1.09 | -1.34 | 0.597 | 2.709", "-0.53 | -0.66 | 0.144 | 1.512", "0.00 | 0.00 | 0.000 | 0.665", "0.25 | 0.31 | 0.031 | 0.380", "0.50 | 0.62 | 0.121 | 0.172", "0.75 | 0.92 | 0.258 | 0.044", "1.00 | 1.23 | (0.397) | 0.000", "1.45 | 1.79 | (0.567) | 0.148", "1.90 | 2.34 | – | 0.613", "2.34 | 2.89 | – | 1.414", "2.80 | 3.45 | – | 2.617"]}, "host_crystal": {"primitive_cell_Å": ["0.0000 0.0000 -2.9061", "3.8027 -6.5865 0.0000", "-7.6055 0.0000 0.0000"], "supercell_matrix": [[0, 2, 1], [0, 1, -1], [-4, -1, 0]], "nearest_image_Å": 13.2, "means_over_directions_in_r²SCAN": {"optical_permittivity": 4.02, "static_permittivity": 7.75, "mean_longitudinal_optical_phonon_meV": 130}, "masses_of_one_band_and_valley_in_HSE06": {"electron": {"density_of_states": 0.71, "harmonic_mean": 0.47}, "hole": {"density_of_states": 1.0, "harmonic_mean": 0.96}}}, "run_times": ["HSE06 relaxation and search for lower electronic states in our DFT code, 3 runs (168 atoms): 20 to 24 s each on one H200.", "HSE06 in our DFT code: both charges' relaxations, the points of both curves, and the searches for lower electronic states (168 atoms): 113 s on one H200.", "HSE06 relaxation of the perfect supercell, and band edges in the primitive cell, in our DFT code (168 atoms): 27 s on one H200.", "HSE06 electron–phonon couplings with the band edges in our DFT code (168 atoms): 68 s on one H200.", "DD-r²SCAN in our DFT code: both charges' relaxations, the points of both curves, and the searches for lower electronic states (168 atoms): 166 s on one H200.", "DD-r²SCAN relaxation of the perfect supercell, and band edges in the primitive cell, in our DFT code (168 atoms): 17 s on one H200.", "HISS in our DFT code: both charges' relaxations, the points of both curves, and the searches for lower electronic states (168 atoms): 149 s on one H200.", "HISS relaxation of the perfect supercell, and band edges in the primitive cell, in our DFT code (168 atoms): 37 s on one H200.", "r²SCAN in our DFT code: both charges' relaxations, the points of both curves, and the searches for lower electronic states (168 atoms): 440 s on 32 vCPUs (AMD EPYC).", "r²SCAN relaxation of the perfect supercell, and band edges in the primitive cell, in our DFT code (168 atoms): 12 s on 32 vCPUs (AMD EPYC)."]}